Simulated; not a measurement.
{"formula": "AgPS2", "space_group": "R-3", "property": "lattice thermal conductivity", "of": {"temperature_K": 600}, "method": {"name": "the phonons' Boltzmann equation with three-phonon, four-phonon and isotope scattering, and wave-like tunnelling between branches, on forces from r²SCAN", "program": "The DFT code, phono3py 4.13 and FourPhonon 1.3, with our own scripts for the force constants", "known_error": "In our tests near 300 K, some in PBEsol, crystals that were too anharmonic for this method or had imaginary modes came out at 0.3 to 4 times the measured value."}, "notes": ["The crystal is taken as perfectly ordered, and any mixing of its elements on one kind of site, as in a solid solution, would usually lower the conductivity, and greatly if their masses differ widely.", "An element's sites are numbered in the order in which the structure lists them.", "Wavevectors q are in the reciprocal axes of the conventional cell.", "The remaining notes are on the crystal's structure and ground state.", "r²SCAN puts Cu's and Ag's filled d levels too high, so such a compound's gap is typically 0.6 to 1.1 eV too narrow, and can close."], "caution": "Some of these results are doubtful; see the notes after them.", "values": {"conductivity_W_per_m_K": null}, "structure": {"cell": {"a": 13.562, "c": 9.632}, "sites": [["Ag", "18f", 0.0061, 0.4163, 0.3172], ["P", "18f", 0.0421, 0.16, 0.2864], ["S", "18f", 0.0296, 0.444, 0.8322], ["S", "18f", 0.041, 0.1576, 0.8182]], "relaxed_in": "r²SCAN", "starting_structure": "a guess, made by putting other elements into another crystal's structure, and relaxing or resizing it with learned potentials"}, "ground_state": {"method": "r²SCAN", "program": "dft", "energy_above_hull_meV_per_atom": 68, "magnetic_order": "none"}, "notes_on_the_results": {"notes": ["The conductivity isn't settled, since at 600 K the calculated widths of its phonons are on average 13.4% of their frequencies, and we trust this perturbation theory only up to 8%. The fitted force constants give no imaginary phonon.", "The solution itself came to 0.52 W/(m K), as a mean over directions. That and the figures below may be far off, and count as no values. In our tests, crystals that were too anharmonic mostly came out at 0.4 to 0.9 times their measured conductivities, but CuI at 4 times. The force constants were fitted to the forces in 58 randomly displaced supercells, with Born charges found by perturbation theory with r²SCAN.", "By direction, the solution came to 0.61 W/(m K) in the plane of a and b, and 0.33 along c.", "The heat capacity is 1.89 MJ/(m³ K). In displacements as large as classical thermal motion's, the cubic forces are 28% of the harmonic ones. The strongest bonds set that figure, which says little of a loosely held atom. Over all the modes, most of which carry little heat, the phonons' widths are on average 13.4% of their frequencies. Four-phonon collisions make 25% of the scattering of those that carry the heat.", "Half of the heat is carried by phonons below 23 cm⁻¹, and nine tenths below 35, in a spectrum that reaches 492 and whose widest gap runs from 276 to 335. Half is carried by free paths of over 20 nm, in modes that hold 0.21% of the heat capacity. Half is carried by phonons that are faster than 1.8 km/s, and half by those that live longer than 9.3 ps. These medians follow whichever modes still carry the heat, so more scattering can raise them.", "By frequency, 40% of the heat is carried below 20 cm⁻¹, and from there, in steps of 10 cm⁻¹, the shares are 34, 19, 2 and 1%, with 4% above 60. By branch, counted from the lowest at each wavevector, the first 6 carry 34, 32, 27, 1, 0 and 0%, and the other 66 together 6%.", "These are the 8 modes with the largest shares of the heat on this mesh of 375 wavevectors, each with its number of equivalent wavevectors, its frequency, speed and lifetime, and their joint share: branch 3 at q = (1/5, 0, 0), ×6, 23 cm⁻¹, 3.9 km/s, 12 ps, 12.4%; branch 1 at q = (1/5, 0, 0), ×6, 11 cm⁻¹, 1.9 km/s, 33 ps, 8.2%; branch 2 at q = (1/5, 0, 0), ×6, 13 cm⁻¹, 2.2 km/s, 20 ps, 6.5%; branch 3 at q = (1/5, 0, 1/5), ×6, 32 cm⁻¹, 3.3 km/s, 6.1 ps, 4.9%; branch 3 at q = (0, 1/5, 1/5), ×6, 30 cm⁻¹, 3.0 km/s, 6.5 ps, 4.5%; branch 2 at q = (1/5, 0, 1/5), ×6, 17 cm⁻¹, 1.8 km/s, 19 ps, 4.4%; branch 3 at q = (0, 0, 1/5), ×2, 18 cm⁻¹, 2.5 km/s, 16 ps, 3.5%; branch 2 at q = (0, 1/5, 1/5), ×6, 19 cm⁻¹, 2.0 km/s, 10 ps, 3.1%. The modes nearest Γ also stand for the longer waves that the mesh misses, so their shares, and those of the lowest frequencies, depend on the mesh. The four-phonon rates are sampled at random, so the lifetime and share of a mode that is scattered mostly that way can be far off.", "It would be 22% higher without four-phonon scattering, the same with one isotope of each element, and the same by relaxation times. Tunnelling between modes gives 44% of it, or 0.23 W/(m K), which is left out of the shares of the heat above. Our own correction for the longest sound waves, which phono3py's mesh samples poorly, gives 12% of the conductivity. In grains of 100 nm, whose walls scatter every phonon, it is 0.45 W/(m K), or 87% as much. That includes 0.23 W/(m K) of tunnelling, which was calculated again with the walls' scattering added to the modes' widths. Of the heat in those grains, tunnelling aside, half is carried below 23 cm⁻¹ and nine tenths below 37, and the lowest three branches carry 91%. With tunnelling, the conductivity within such a grain is 0.54 W/(m K) along a, 0.54 along b and 0.28 along c. Tunnelling isn't calculated again for the mean values without four-phonon scattering and with one isotope of each element, but is held at 0.23 W/(m K).", "By the fitted force constants, the lowest optical mode at Γ is 37 cm⁻¹, moving the atoms mostly perpendicular to c, with 79% of its kinetic energy on Ag and 14% on S; and the lowest mode of the waves that double the cell, at q = (1/2, 0, 1/2), is 24 cm⁻¹, with 61% of its kinetic energy on Ag, 27% on S (15% on S2 and 12% on S1) and 12% on P. Under 40 cm⁻¹ the fit can be off by tens of cm⁻¹, and can hide a weak instability. A mode can be low because its atoms are heavy, so these shares needn't show which atom is held most loosely.", "At 600 K its phonons are strongly damped. Heat then also shifts their frequencies, which is left out, and can change the value by a third or more.", "A separate calculation of its harmonic spectrum, by frozen waves, found no imaginary mode at its own wavevectors.", "The remaining notes are on the crystal's structure and ground state.", "Learned potentials relaxed some other structures of this formula and put them higher, and DFT didn't calculate them, so one may still be lower."]}, "run_times": {"this_property": ["Drawing of randomly displaced supercells: 2 s on 4 vCPUs (AMD EPYC).", "r²SCAN single point, 62 runs: from 9 s (72 atoms, 4 k-points) to 2.4 min (120 atoms, 12 k-points) on 16 vCPUs, summing to 31 min.", "r²SCAN DFPT permittivity and Born charges with their ground state (24 atoms, 28 k-points, further k-points of its own for the field's response): 46 s on 16 vCPUs (Intel Xeon).", "phono3py and FourPhonon, phonon Boltzmann transport with three-phonon scattering and randomly sampled four-phonon processes, after a fit of force constants to given forces (24 atoms, 375 three-phonon q-points): 4.4 min on 16 vCPUs (AMD EPYC).", "Together these used 9.6 vCPU-hours."]}}